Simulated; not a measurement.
{"formula": "Mg2TeSe", "space_group": "I-42d", "property": "point defect", "of": {"defect": "Al on Mg's site"}, "method": {"name": "r²SCAN+rVV10 supercell at one k-point, searched from several starting structures in PBEsol, corrected for its size, and set against HSE06's band edges", "program": "VASP 6.6.1, with our DFT code for the band edges and the permittivity, and pydefect 0.10.1 for the correction", "known_error": "Twenty donors' levels were 0.15 eV from measured ones on average, but the seven deeper than 0.1 eV were 0.4 off and the worst 1.4; formation energies were 0.5 eV off for Schottky and Frenkel pairs, nearly all in halides, and a like calculation of neutral oxygen vacancies was 0.8 eV off."}, "notes": ["Charges from +1 to −1 were calculated, in a supercell of 48 atoms whose images lie 11.6 Å apart. There, at one mean-value k-point, away from Γ, VASP relaxed ten defect structures with PBEsol, and then, with r²SCAN+rVV10, the best at each charge that the defect held. A relaxation stops, often at its first step in the second functional, once it is predicted to gain under 4 meV more in the first or 8 meV in the second, and that gain is counted. One that runs out of steps may have up to 50 meV left. The size correction (after Kumagai and Oba) uses a static permittivity of 7.0 to 7.1 by axis.", "The remaining notes are on the crystal's structure and ground state.", "The gap in r²SCAN+rVV10 is typically 20 to 30% too narrow, by our tests.", "With spin–orbit coupling a gap in r²SCAN+rVV10 is usually too narrow, so it needn't be nearer the real one than the gap without."], "caution": "Some of these results are doubtful; see the notes after them.", "structure": {"cell": {"a": 6.189, "c": 12.314}, "sites": [["Mg", "8d", 0.2773, 0.25, 0.125], ["Te", "4a", 0, 0, 0], ["Se", "4b", 0, 0, 0.5]], "relaxed_in": "r²SCAN+rVV10", "starting_structure": "a calculated one from the Alexandria database"}, "values": {"host_band_gap_eV": 3.27, "stable_charges": [1, 0], "further_charges_may_be_stable": true, "transition_levels": [{"charges": "+1/0", "above_valence_band_eV": null, "below_conduction_band_eV": null}], "formation_energy_with_fermi_level_at_valence_band_top_eV": {"+1": -1.6, "0": null, "-1": 4.35}, "formation_energy_with_fermi_level_in_mid_gap_eV": 0.03, "growth_for_these_energies": {"favours_the_defect": "most", "chemical_potentials_from_elements_at_0_K_eV": {"Al": 0.0, "Mg": -1.14}, "in_equilibrium_with": ["the phases into which the crystal would decompose, in its place", "elemental Al", "solid MgTe from the Materials Project", "solid MgAl₂Te₄ (structure by analogy)"]}, "unpaired_electrons": {"+1": 0, "0": 1}}, "ground_state": {"method": "r²SCAN+rVV10", "program": "our DFT code", "energy_above_hull_meV_per_atom": 22, "magnetic_order": "none"}, "notes_on_the_results": {"notes": ["Aligned by the mean electrostatic potential, HSE06's valence-band top lies 0.29 eV below r²SCAN+rVV10's, and its conduction-band bottom 0.01 eV below r²SCAN+rVV10's, whose gap is 2.98 eV with the supercell's settings. These values leave out spin–orbit coupling, which narrows the ground state's gap by 0.17 eV. Unless it is said below, a deep level stays put while those edges move, so its depth changes by that edge's shift.", "It isn't known whether the defect can turn negative.", "At a charge of +1, it has 2 Se at 2.44 Å and 2 Te at 2.63 Å, where Mg had 2 Se at 2.58 Å and 2 Te at 2.78 Å. At a charge of 0 the defect has the localised electron. 33% of its orbital is on one Al, with 33% in all on two Se and 16% on one Te nearby. The Al's 2 bonds to Se, of 2.44 Å, lengthen by 0.15 Å, and its 2 bonds to Te, of 2.63 Å, lengthen by between 0.13 and 0.16 Å. The Al moves 0.29 Å relative to those neighbours.", "At a charge of −1 it or the atoms near it can rearrange, but the best such structure that was found misses being stable by 0.00 eV where it comes nearest: it has 2 Se at 2.56 to 2.63 Å, 1 Te at 2.76 Å and 1 Mg at 2.85 Å, where Mg had 2 Se at 2.58 Å and 2 Te at 2.78 Å (of which 1 Te is now 4.08 Å away), and lies 1.5 Å off the site.", "These energies put the crystal 22 meV per atom above its competing phases of other formulas, which is within the functional's error, so it is taken as level with them, which narrows the chemical potentials' range or fixes them.", "The following capture's numbers are only for information, and aren't settled, since the energy of one of its two charges isn't. At a charge of 0 the defect can capture a hole from the valence-band top, which frees 2.68 eV. The atoms then move, by 5.5 amu^½ Å in mass-weighted distance, and give 0.78 eV to phonons, so the emission peaks at 1.90 eV. Of that relaxation, 0.11 eV is the correction for the cell's size, mostly for the ions' polarisation beyond it. The motion and its forces are only those within the cell. By the forces that set off that motion, the phonons' mean energy is 22 meV, and so the Huang–Rhys factor is 36. That makes the band 0.31 eV wide at half its height in the cold, and 0.49 eV at 300 K. The two states' parabolas cross 1.2 eV up, which is the classical barrier to capture without light. Any error in HSE06's gap passes into these energies.", "At a charge of 0 the electron is loosely trapped. In our tests such ones came out up to 1.1 eV deeper than in HSE06, so that charge's energy and levels aren't settled.", "These numbers aren't settled, and are only for information. With the Fermi level at the valence-band top, the formation energy came out at 1.07 eV at a charge of 0. A localised carrier's energy is from an orbital of the distorted cell without it, and moves with its band edge from r²SCAN to HSE06. Counted from the valence-band top, the runs put the level (+1/0) at 2.68 eV.", "With the Fermi level less than 1.60 eV above the valence-band top its energy is below zero, so it would form until it had pushed the Fermi level back.", "Only the nearest neighbours are listed, so longer bonds may be left out. HSE06 often makes so wide a gap too narrow, by a few tenths of an eV or, in the widest, by over 2 eV, so levels may lie further from one edge or both than is given, and one just inside the true gap may be missed. The edges' error also passes into the formation energies of charged states, and of those with a shallow or localised carrier.", "The remaining notes are on the crystal's structure and ground state.", "An estimate puts this formula's other structure higher. It rests on a stored DFT result in our DFT code's r²SCAN, shifted by a fit to the scale of our DFT code's r²SCAN+rVV10. Only the shift depends on a structure that a learned potential relaxed."]}, "run_times": {"this_property": ["Our DFT code, r²SCAN single point, 2 runs (8 atoms): 7 s (36 k-points) and 9 s (144 k-points) on 4 vCPUs (AMD EPYC).", "Our DFT code, r²SCAN single point with band energies, 3 runs (8 atoms): from 10 s (36 k-points, bands at 9 k-points) to 12 s (36 k-points, bands at 49 k-points) on 4 vCPUs (AMD EPYC), summing to 33 s.", "Our DFT code, HSE06 single point with band energies (8 atoms, 3×3×3 k-mesh, bands at 2 k-points): 22 s on 16 vCPUs (AMD EPYC).", "Our DFT code, r²SCAN DFPT Γ-point phonons, permittivity and Born charges with their ground state (8 atoms, 36 k-points, further k-points of its own for the field's response): 87 s on 4 vCPUs (AMD EPYC).", "pydefect, finite-size charge corrections, 15 runs: 2 to 4 s each on 4 vCPUs (AMD EPYC), summing to 42 s.", "Its runs, timed or not, include those on the perfect crystal, and any on an element, but not those behind its hull of competing phases."]}}